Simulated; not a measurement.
{"kind": "a ferroelectric domain wall's energy and its barrier to moving", "material": "LiNbO₃", "phase": "the lithium niobate structure (R3c, on hexagonal axes), whose non-polar parent is R-3c", "condition": "a bulk crystal strained across its polar axis, by +3% in both directions, with c relaxed, as in a film", "wall": "180° wall on (10-10), the X wall", "method": "Plane-wave PAW DFT at 0 K, with no applied field and no zero-point energy, in our DFT code, whose builds are named with the runs below. The main method is r²SCAN+rVV10, on whose forces the structures were relaxed. The periodic cell has 170 sites and two walls, and is 26 Å long. Its first two vectors are the single domain's, and its third was free, under that domain's own stress, so that the energies are enthalpies. The two domains were joined at a plane and relaxed, from 2 starts. The learned potential PET-MAD then relaxed 15 shaken or shifted copies of one wall, and found no other low form that passed our tests. The step is a climbing elastic band of 15 images, on which one wall moves by 1.52 Å to its next like place, everywhere at once. PET-MAD relaxed 2 starting paths, and DFT 1 of them, with steps that the potential proposed. Since the path can have several humps, each method's barrier is its highest single point among the images that lie over 60% of the way up its band, or up the main method's, less any that ties with the top. LDA and HSE06 may have a lower path of their own, or a higher point between two images. All that was done again in r²SCAN and PBEsol, each from its own relaxed crystal. The values in LDA and HSE06 are single points on the main method's structures, stretched to each one's own lattice, which tend to agree better than separate relaxations would. Our DFT code's energies are on a 2×4×1 k-mesh through Γ, where the relaxations had it shifted, at a cutoff of 540 eV (510 in HSE06). Its search for lower electronic states was on for each of those points, which were closed shells, without spin. A real wall moves far more easily, by small nuclei and with the help of heat.", "numerical_checks": "In a few early wurtzites and PbTiO₃, VASP's wall energies and barriers on the same structures lay within 3% of these. In 19 walls a search three times as wide changed no energy by over 0.1%, and lowered no barrier by over 3.4 mJ/m² (7%). In short cells of 17 wurtzites and PbTiO₃ the RPA's wall energies lay 3 to 14% over r²SCAN's, and its barriers within 9%. In AgI, CuI and CuBr its energies were 25 to 290% higher, and its barriers up to 41%. In nine fluorites its energies lay within 3%, but for the Pbca wall's, which were about 10 mJ/m² (35 to 71%) lower, and its barriers were up to 54% higher. In longer cells GaN's values moved by under 1%, and the energy and barrier of PbTiO₃'s 90° wall by 1.5 and 11%.", "series": ["The 180° wall on (10-10), the X wall, in bulk LiNbO₃ that is strained across its polar axis, changing the biaxial strain"], "lab_check": "No measured barrier or binding energy was found, nor any directly measured wall energy, so those are unchecked. The main method met all three marks on walls' structure, which were set beforehand. Across LiNbO₃'s Y wall Nb's shift changes by 55.5 pm, against an imaged 55 (1% more), and goes from −90% to +90% in 4.8 Å, against 2.6 to 5.2 (arXiv:1807.06525). The Y wall is 11% lower than the X wall, and is the one that real domains favour (as quoted in arXiv:1611.02059).", "doubts": ["Some of these results are doubtful; see the notes after them."], "wall_energy_mJ_per_m2": {"r²SCAN+rVV10": 182.0, "r²SCAN": 187.3, "PBEsol": 152.0, "LDA": 123.1, "HSE06": 195.7}, "barrier_to_one_step_mJ_per_m2": {"r²SCAN+rVV10": 17.7, "r²SCAN": 19.4, "PBEsol": 15.1, "LDA": 11.8, "HSE06": 20.8}, "agreement": "The methods agree on the sign of the wall's energy, and span 37% of the largest value. The methods agree on the sign of the barrier, and span 43% of the largest value.", "frame": "The wall lies in the xy plane, with the domain A above it and B below, and a step moves it upwards, so that B grows. From the non-polar parent, A's cations are shifted against its anions towards +x, and B's towards −x, and at a 90° wall both towards +z as well. A row is a line of atoms along x.", "in_r²SCAN+rVV10": {"single_domain": {"lattice_Å": {"a": 5.27, "c": 13.611}, "tensile_stress_GPa": {"a": 6.3, "c": 0.0}, "change_of_polarisation_as_the_wall_passes_by_Berry_phases_µC_per_cm2": 155.9}, "expansion_across_the_wall_pm": -1, "offset_of_A's_Nb_lattice_from_B's_along_x_and_y_pm": [30, 0], "width_2ξ_of_a_tanh_profile_Å": 2.3, "largest_polar_shift_along_y_in_the_wall_Å": 0.0, "rows_across_the_wall": {"columns": "element, height above the wall (Å), shift along x (Å) from the middle of its 6 oxygens, or for Li of the triangle that it passes through", "rows": ["Nb -5.3 -0.267", "Li -5.3 -0.667", "Nb -3.8 -0.255", "Li -3.8 -0.660", "Nb -2.3 -0.206", "Li -2.3 -0.598", "Nb -0.8 -0.130", "Li -0.8 -0.535", "Nb 0.8 0.130", "Li 0.8 0.536", "Nb 2.3 0.206", "Li 2.3 0.597", "Nb 3.8 0.256", "Li 3.8 0.660", "Nb 5.3 0.269", "Li 5.3 0.665"]}, "bonds_and_charges": {"about": "An ion's neighbours are the counter-ions within 1.27 times the mean of its three shortest bonds.", "in_a_domain": {"Li": {"ions_by_number_of_neighbours": {"6": 2}, "shortest_mean_longest_bond_Å": [2.124, 2.194, 2.263], "least_and_most_Bader_charge": [0.91, 0.91]}, "Nb": {"ions_by_number_of_neighbours": {"6": 2}, "shortest_mean_longest_bond_Å": [1.885, 2.012, 2.139], "least_and_most_Bader_charge": [2.87, 2.87]}, "O": {"least_and_most_Bader_charge": [-1.26, -1.26]}}, "within_2.9_Å_of_the_wall": {"O": {"least_and_most_Bader_charge": [-1.31, -1.23]}, "Li": {"ions_by_number_of_neighbours": {"6": 8}, "shortest_mean_longest_bond_Å": [2.076, 2.22, 2.449], "least_and_most_Bader_charge": [0.91, 0.91]}, "Nb": {"ions_by_number_of_neighbours": {"6": 8}, "shortest_mean_longest_bond_Å": [1.881, 2.002, 2.136], "least_and_most_Bader_charge": [2.89, 2.89]}}, "the_same_at_the_top_of_the_step": {"O": {"least_and_most_Bader_charge": [-1.31, -1.23]}, "Li": {"ions_by_number_of_neighbours": {"4": 2, "6": 4}, "shortest_mean_longest_bond_Å": [2.013, 2.202, 2.511], "least_and_most_Bader_charge": [0.91, 0.92]}, "Nb": {"ions_by_number_of_neighbours": {"6": 6}, "shortest_mean_longest_bond_Å": [1.896, 1.998, 2.109], "least_and_most_Bader_charge": [2.89, 2.91]}}}, "step": {"wall's_area_in_the_cell_Å2": 71.7, "images'_energies_meV": [0, 7, 24, 43, 61, 73, 78, 79, 76, 61, 42, 31, 19, 9, 2, 1, 0], "share_of_the_step's_dipole_by_formal_charges": [0.0, 0.07, 0.15, 0.22, 0.29, 0.37, 0.44, 0.51, 0.63, 0.74, 0.83, 0.88, 0.92, 0.96, 0.99, 0.98, 1.0], "furthest_move": "Li, by 1.07 Å", "field_that_would_tilt_every_image_below_the_start_to_first_order_MV_per_cm": 2.0}}, "in_r²SCAN": {"lattice_Å": {"a": 5.292, "c": 13.67}, "tensile_stress_GPa": {"a": 6.0, "c": 0.0}, "change_of_polarisation_as_the_wall_passes_by_Berry_phases_µC_per_cm2": 158.5, "width_2ξ_Å": 2.3}, "in_PBEsol": {"lattice_Å": {"a": 5.287, "c": 13.604}, "tensile_stress_GPa": {"a": 5.7, "c": 0.0}, "change_of_polarisation_as_the_wall_passes_by_Berry_phases_µC_per_cm2": 151.5, "width_2ξ_Å": 2.3}, "band_edges": {"about": "On the k-mesh, with the potentials lined up in the middles of the domains.", "r²SCAN+rVV10": {"gap_of_a_single_domain_eV": 3.945, "gap_of_the_cell_with_walls_eV": 3.113, "shifts_of_its_valence_and_conduction_edges_eV": [0.18, -0.65]}, "HSE06": {"gap_of_a_single_domain_eV": 4.929, "gap_of_the_cell_with_walls_eV": 4.087, "shifts_of_its_valence_and_conduction_edges_eV": [0.17, -0.67]}}, "structure_in_r²SCAN+rVV10": {"about": "The atoms within 5.5 Å of the plane where the domains were joined, in Å.", "cell": [[13.611, 0.0, 0.0], [0.0, 5.27, 0.0], [4.563, 2.635, 25.84]], "atoms": ["Li 2.730 2.554 -5.315", "Li 9.536 2.561 -5.316", "Nb -0.277 2.547 -5.338", "Nb 6.529 2.568 -5.339", "O 3.398 0.544 -5.293", "O 10.203 4.571 -5.293", "O 7.932 0.975 -5.137", "O 1.126 4.141 -5.137", "O 7.931 3.549 -4.061", "O 1.126 1.566 -4.062", "Li 11.790 -0.053 -3.804", "Li 4.984 -0.102 -3.805", "Nb 8.808 -0.060 -3.828", "Nb 2.003 -0.096 -3.828", "O 12.446 3.167 -3.794", "O 5.640 1.948 -3.794", "O 3.403 3.609 -3.598", "O 10.209 1.508 -3.599", "O 3.376 0.910 -2.527", "O 10.182 4.206 -2.527", "Li 7.298 2.571 -2.225", "Li 0.492 2.544 -2.225", "Nb 4.294 2.534 -2.279", "Nb 11.100 2.581 -2.279", "O 7.923 0.557 -2.261", "O 1.117 4.560 -2.261", "O 12.426 0.920 -2.096", "O 5.621 4.196 -2.096", "O 12.473 3.485 -1.055", "O 5.668 1.632 -1.056", "Li 2.738 -0.060 -0.768", "Li 9.545 -0.095 -0.768", "Nb -0.208 -0.059 -0.800", "Nb 6.598 -0.096 -0.801", "O 3.292 3.171 -0.753", "O 10.097 1.945 -0.753", "O 7.833 3.673 -0.516", "O 1.027 1.444 -0.516", "O 7.792 1.038 0.514", "O 0.987 4.079 0.513", "Li 12.889 2.575 0.766", "Li 6.083 2.541 0.766", "Nb 9.029 2.539 0.800", "Nb 2.223 2.576 0.799", "O 12.334 0.535 0.750", "O 5.528 4.581 0.750", "O 3.153 0.850 1.051", "O 9.959 4.266 1.052", "O 3.199 3.556 2.093", "O 10.005 1.561 2.094", "Li 8.327 5.207 2.222", "Li 1.522 5.178 2.223", "Nb 4.527 5.218 2.277", "Nb 11.332 5.167 2.277", "O 7.704 3.193 2.259", "O 0.898 1.924 2.259", "O 12.251 3.544 2.526", "O 5.444 1.572 2.526", "O 12.223 0.972 3.595", "O 5.418 4.144 3.595", "Li 3.838 2.584 3.805", "Li 10.644 2.531 3.806", "Nb 13.625 2.538 3.828", "Nb 6.819 2.577 3.827", "O 3.181 0.534 3.789", "O 9.987 4.581 3.790", "O 7.696 0.915 4.057", "O 0.890 4.200 4.057", "O 7.691 3.614 5.135", "O 0.886 1.502 5.136", "Li 12.892 5.186 5.309", "Li 6.087 5.199 5.309", "Nb 9.100 5.204 5.334", "Nb 2.294 5.181 5.334", "O 12.231 3.175 5.294", "O 5.425 1.940 5.294"]}, "notes_on_the_results": {"doubts": ["In r²SCAN+rVV10: The cell's two walls aren't alike, so the energy rests on their mean, while the step is one's."]}, "run_times": ["r²SCAN+rVV10 relaxation of the unit cell in our DFT code, with starts or steps proposed by the learned potential PET-MAD, and its Berry phases, 2 runs (10 atoms): 75 to 77 s each on 8 vCPUs (AMD EPYC).", "r²SCAN+rVV10 relaxations and elastic bands of a clean wall in our DFT code, with starts or steps proposed by the learned potential PET-MAD (170 atoms): 1,601 s on 16 vCPUs (AMD EPYC).", "r²SCAN+rVV10 elastic band in our DFT code, repeated with more images, with starts or steps proposed by the learned potential PET-MAD (170 atoms): 2,797 s on 16 vCPUs (Intel Xeon).", "r²SCAN+rVV10 single points in our DFT code, with a search for lower electronic states (170 atoms): 1,249 s on 16 vCPUs (AMD EPYC).", "LDA relaxation of the unit cell in our DFT code, with starts or steps proposed by the learned potential PET-MAD, and its Berry phases, 2 runs (10 atoms): 43 to 51 s each on 8 vCPUs (AMD EPYC).", "LDA single points in our DFT code, with a search for lower electronic states (170 atoms): 671 s on 16 vCPUs (AMD EPYC).", "HSE06 relaxation of the unit cell in our DFT code, with starts or steps proposed by the learned potential PET-MAD, 2 runs (10 atoms): 101 to 138 s each on 8 vCPUs (AMD EPYC).", "HSE06 single points in our DFT code, with a search for lower electronic states (170 atoms): 190 s on one H100.", "r²SCAN relaxation of the unit cell in our DFT code, with starts or steps proposed by the learned potential PET-MAD, and its Berry phases, 2 runs (10 atoms): 76 to 94 s each on 8 vCPUs (AMD EPYC).", "r²SCAN relaxations and elastic bands of a clean wall in our DFT code, with starts or steps proposed by the learned potential PET-MAD (170 atoms): 1,484 s on 16 vCPUs (AMD EPYC).", "r²SCAN elastic band in our DFT code, repeated with more images, with starts or steps proposed by the learned potential PET-MAD (170 atoms): 2,012 s on 16 vCPUs (AMD EPYC).", "r²SCAN single points in our DFT code, with a search for lower electronic states (170 atoms): 879 s on 16 vCPUs (Intel Xeon).", "PBEsol relaxation of the unit cell in our DFT code, with starts or steps proposed by the learned potential PET-MAD, and its Berry phases, 2 runs (10 atoms): 45 to 50 s each on 8 vCPUs (AMD EPYC).", "PBEsol relaxations and elastic bands of a clean wall in our DFT code, with starts or steps proposed by the learned potential PET-MAD (170 atoms): 1,464 s on 16 vCPUs (AMD EPYC).", "PBEsol elastic band in our DFT code, repeated with more images, with starts or steps proposed by the learned potential PET-MAD, 2 runs (170 atoms): 750 to 2,275 s each on 16 vCPUs (AMD EPYC, Intel Xeon).", "PBEsol single points in our DFT code, with a search for lower electronic states (170 atoms): 400 s on 16 vCPUs (AMD EPYC)."]}